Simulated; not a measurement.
{"material": "amorphous Lu₀.₈Si₀.₂O₀.₉₇N₀.₄₂ on GaN", "family": "amorphous insulators on GaN and silicon carbide", "design": {"channel": "GaN", "host": "Lu", "guest": "Si", "share": 0.2, "nitrogen": 0.3}, "what": "one periodic stack of amorphous Lu₀.₈Si₀.₂O₀.₉₇N₀.₄₂ and GaN(0001), with two interfaces", "formula": "Ga120Lu38H18N142O51Si9", "method": "Quenched from the melt with the learned potential PET-MAD, and partly relaxed in r²SCAN with the channel's inner planes held. The barriers use this stack's line-up, HSE06 edges for the channel, and dielectric-dependent PBE0 edges for the vibrating glass. The channel is two mirrored halves, whose backs are capped with hydrogen and face each other across a gap.", "check_against_measurements": {"summary": "Barriers for holes were compared with 18 photoemission values from three groups, mostly of simple oxides on GaN. A change of insulator within one group's values was 0.63 eV off, against 1.03 eV for predicting no change, but among the metal oxides alone it was hardly better than predicting no change. Barriers for electrons failed the same check (1.6 eV off, no better than no change), and oxynitrides, the interface's own dipole and the other properties are unchecked.", "properties": {"barrier for holes": {"bar": "missed, with an error in a change of 0.63 eV, where 0.5 was allowed and predicting no change gives 1.03", "least_change_taken_as_resolved": "0.65 eV"}}, "failed": {"barrier for electrons": "an error in a change of 1.63 eV, against a bar of 0.50 and 1.60 for predicting no change"}}, "known_limit": "Against 12 measured cases on GaN and SiC, ten of this method's conduction edges were within about 0.8 eV, as often high as low. MgO's was about 3 eV too low, and that of an oxide of Al and Ti 1.5 eV too high. So a change in the barrier for electrons between insulators was no better than predicting none.", "caveats": ["By our own rule, a cell is partly crystallised if its cations' strongest Bragg peak is over half a perfect crystal's. Glassy ones have 0.15 to 0.4 of it, and some lie between.", "The hybrid's gaps of these glasses can miss those of real films by about 2 eV either way. Silica's is 9.9 eV against a measured 8.9 (Afanas'ev and Stesmans, 2000), and MgO's barriers on GaN are 2.3 eV for holes and 0.1 for electrons, against a measured 1.2 and 2.8 (Supardan and colleagues, 2019)."], "quench_ps": 13.8, "partly_crystallised": false, "strongest_bragg_peak_of_the_cations": 0.237, "barriers_ev": {"electrons": 1.583, "holes": -0.544}, "r2scan_gap_at_one_k_point_ev": 1.446, "largest_force_left_ev_angstrom": 0.075, "structure_from_learned_potential": {"lattice_angstrom": [[9.567, 5.524, 0.0], [-9.567, 5.524, 0.0], [0.0, 0.0, 46.007]], "sites_fractional": [["Ga", 0.0001, 0.5033, 0.6083], ["Ga", 0.167, 0.8375, 0.6057], ["Ga", 0.0007, 0.0046, 0.6024], ["Ga", 0.1633, 0.3365, 0.6094], ["Ga", 0.3327, 0.6669, 0.6063], ["Ga", 0.3324, 0.1642, 0.61], ["Ga", 0.4898, 0.4888, 0.6029], ["Ga", 0.6607, 0.831, 0.6103], ["Ga", 0.4936, 0.9963, 0.616], ["Ga", 0.6683, 0.3434, 0.6118], ["Ga", 0.837, 0.6718, 0.6096], ["Ga", 0.8341, 0.1724, 0.6157], ["N", 0.1643, 0.6672, 0.5942], ["N", 0.3363, 0.0011, 0.5956], ["N", 0.1672, 0.1711, 0.5951], ["N", 0.3262, 0.4992, 0.5935], ["N", 0.4999, 0.8372, 0.5963], ["N", 0.4985, 0.3246, 0.5937], ["N", 0.6642, 0.6653, 0.5963], ["N", 0.8304, 0.0022, 0.5982], ["N", 0.6651, 0.1671, 0.5997], ["N", 0.837, 0.5066, 0.5954], ["N", 0.9994, 0.8377, 0.5945], ["N", 0.9943, 0.3335, 0.5968], ["Ga", 0.1658, 0.6658, 0.5522], ["Ga", 0.3361, 0.0013, 0.5535], ["Ga", 0.1692, 0.1691, 0.5524], ["Ga", 0.3315, 0.4998, 0.5517], ["Ga", 0.5002, 0.8356, 0.5537], ["Ga", 0.5006, 0.3305, 0.5523], ["Ga", 0.6673, 0.6674, 0.5532], ["Ga", 0.831, 0.0012, 0.5534], ["Ga", 0.6658, 0.1663, 0.5559], ["Ga", 0.8331, 0.4998, 0.5532], ["Ga", 0.9996, 0.8324, 0.5518], ["Ga", 0.9982, 0.3326, 0.5538], ["N", 0.0, 0.5, 0.5395], ["N", 0.1667, 0.8333, 0.5395], ["N", 0.0, 0.0, 0.5395], ["N", 0.1667, 0.3333, 0.5395], ["N", 0.3333, 0.6667, 0.5395], ["N", 0.3333, 0.1667, 0.5395], ["N", 0.5, 0.5, 0.5395], ["N", 0.6667, 0.8333, 0.5395], ["N", 0.5, 0.0, 0.5395], ["N", 0.6667, 0.3333, 0.5395], ["N", 0.8333, 0.6667, 0.5395], ["N", 0.8333, 0.1667, 0.5395], ["Ga", 0.0, 0.5, 0.4969], ["Ga", 0.1667, 0.8333, 0.4969], ["Ga", 0.0, 0.0, 0.4969], ["Ga", 0.1667, 0.3333, 0.4969], ["Ga", 0.3333, 0.6667, 0.4969], ["Ga", 0.3333, 0.1667, 0.4969], ["Ga", 0.5, 0.5, 0.4969], ["Ga", 0.6667, 0.8333, 0.4969], ["Ga", 0.5, 0.0, 0.4969], ["Ga", 0.6667, 0.3333, 0.4969], ["Ga", 0.8333, 0.6667, 0.4969], ["Ga", 0.8333, 0.1667, 0.4969], ["N", 0.1667, 0.6667, 0.483], ["N", 0.3333, 1.0, 0.483], ["N", 0.1667, 0.1667, 0.483], ["N", 0.3333, 0.5, 0.483], ["N", 0.5, 0.8333, 0.483], ["N", 0.5, 0.3333, 0.483], ["N", 0.6667, 0.6667, 0.483], ["N", 0.8333, 1.0, 0.483], ["N", 0.6667, 0.1667, 0.483], ["N", 0.8333, 0.5, 0.483], ["N", 0.0, 0.8333, 0.483], ["N", 1.0, 0.3333, 0.483], ["Ga", 0.1667, 0.6667, 0.4405], ["Ga", 0.3333, 1.0, 0.4405], ["Ga", 0.1667, 0.1667, 0.4405], ["Ga", 0.3333, 0.5, 0.4405], ["Ga", 0.5, 0.8333, 0.4405], ["Ga", 0.5, 0.3333, 0.4405], ["Ga", 0.6667, 0.6667, 0.4405], ["Ga", 0.8333, 1.0, 0.4405], ["Ga", 0.6667, 0.1667, 0.4405], ["Ga", 0.8333, 0.5, 0.4405], ["Ga", 0.0, 0.8333, 0.4405], ["Ga", 1.0, 0.3333, 0.4405], ["N", 0.0, 0.5, 0.4266], ["N", 0.1667, 0.8333, 0.4266], ["N", 0.0, 0.0, 0.4266], ["N", 0.1667, 0.3333, 0.4266], ["N", 0.3333, 0.6667, 0.4266], ["N", 0.3333, 0.1667, 0.4266], ["N", 0.5, 0.5, 0.4266], ["N", 0.6667, 0.8333, 0.4266], ["N", 0.5, 0.0, 0.4266], ["N", 0.6667, 0.3333, 0.4266], ["N", 0.8333, 0.6667, 0.4266], ["N", 0.8333, 0.1667, 0.4266], ["Ga", 0.0, 0.5, 0.384], ["Ga", 0.1667, 0.8333, 0.384], ["Ga", 0.0, 0.0, 0.384], ["Ga", 0.1667, 0.3333, 0.384], ["Ga", 0.3333, 0.6667, 0.384], ["Ga", 0.3333, 0.1667, 0.384], ["Ga", 0.5, 0.5, 0.384], ["Ga", 0.6667, 0.8333, 0.384], ["Ga", 0.5, 0.0, 0.384], ["Ga", 0.6667, 0.3333, 0.384], ["Ga", 0.8333, 0.6667, 0.384], ["Ga", 0.8333, 0.1667, 0.384], ["N", 0.1667, 0.6667, 0.3701], ["N", 0.3333, 1.0, 0.3701], ["N", 0.1667, 0.1667, 0.3701], ["N", 0.3333, 0.5, 0.3701], ["N", 0.5, 0.8333, 0.3701], ["N", 0.5, 0.3333, 0.3701], ["N", 0.6667, 0.6667, 0.3701], ["N", 0.8333, 1.0, 0.3701], ["N", 0.6667, 0.1667, 0.3701], ["N", 0.8333, 0.5, 0.3701], ["N", 0.0, 0.8333, 0.3701], ["N", 1.0, 0.3333, 0.3701], ["H", 0.3333, 1.0, 0.348], ["H", 0.1667, 0.1667, 0.348], ["H", 0.3333, 0.5, 0.348], ["H", 0.5, 0.8333, 0.348], ["H", 0.6667, 0.6667, 0.348], ["H", 0.6667, 0.1667, 0.348], ["H", 0.8333, 0.5, 0.348], ["H", 0.0, 0.8333, 0.348], ["H", 1.0, 0.3333, 0.348], ["Ga", 0.0018, 0.4998, 0.0017], ["Ga", 0.1651, 0.8287, 0.0015], ["Ga", 0.0105, 0.0025, 0.0005], ["Ga", 0.1652, 0.3331, 0.0041], ["Ga", 0.3332, 0.6628, 0.9987], ["Ga", 0.3395, 0.1838, 0.9993], ["Ga", 0.5081, 0.5076, 0.0004], ["Ga", 0.6776, 0.8365, 0.9984], ["Ga", 0.5014, 0.0005, 0.0075], ["Ga", 0.6693, 0.3294, 0.9999], ["Ga", 0.8363, 0.6607, 0.9975], ["Ga", 0.84, 0.1674, 0.9996], ["N", 0.1713, 0.6669, 0.0149], ["N", 0.3339, 0.0053, 0.0118], ["N", 0.1733, 0.1716, 0.016], ["N", 0.3371, 0.5019, 0.0141], ["N", 0.5034, 0.8314, 0.0118], ["N", 0.5084, 0.3407, 0.0145], ["N", 0.6756, 0.6716, 0.0134], ["N", 0.8394, 0.0014, 0.0139], ["N", 0.671, 0.1634, 0.0152], ["N", 0.8339, 0.4968, 0.0141], ["N", 0.9992, 0.8271, 0.0139], ["N", 0.9992, 0.3336, 0.0159], ["Ga", 0.1672, 0.6661, 0.0569], ["Ga", 0.3314, 0.0011, 0.0569], ["Ga", 0.1673, 0.1668, 0.0575], ["Ga", 0.3344, 0.5004, 0.0567], ["Ga", 0.5007, 0.8307, 0.0566], ["Ga", 0.5012, 0.3347, 0.0565], ["Ga", 0.6688, 0.6674, 0.056], ["Ga", 0.8342, 0.0004, 0.0561], ["Ga", 0.6695, 0.1685, 0.0576], ["Ga", 0.8333, 0.5003, 0.0564], ["Ga", 0.9984, 0.8317, 0.0563], ["Ga", 0.9993, 0.3332, 0.0575], ["N", 0.0, 0.5, 0.0704], ["N", 0.1667, 0.8333, 0.0704], ["N", 0.0, 0.0, 0.0704], ["N", 0.1667, 0.3333, 0.0704], ["N", 0.3333, 0.6667, 0.0704], ["N", 0.3333, 0.1667, 0.0704], ["N", 0.5, 0.5, 0.0704], ["N", 0.6667, 0.8333, 0.0704], ["N", 0.5, 0.0, 0.0704], ["N", 0.6667, 0.3333, 0.0704], ["N", 0.8333, 0.6667, 0.0704], ["N", 0.8333, 0.1667, 0.0704], ["Ga", 0.0, 0.5, 0.1129], ["Ga", 0.1667, 0.8333, 0.1129], ["Ga", 0.0, 0.0, 0.1129], ["Ga", 0.1667, 0.3333, 0.1129], ["Ga", 0.3333, 0.6667, 0.1129], ["Ga", 0.3333, 0.1667, 0.1129], ["Ga", 0.5, 0.5, 0.1129], ["Ga", 0.6667, 0.8333, 0.1129], ["Ga", 0.5, 0.0, 0.1129], ["Ga", 0.6667, 0.3333, 0.1129], ["Ga", 0.8333, 0.6667, 0.1129], ["Ga", 0.8333, 0.1667, 0.1129], ["N", 0.1667, 0.6667, 0.1268], ["N", 0.3333, 1.0, 0.1268], ["N", 0.1667, 0.1667, 0.1268], ["N", 0.3333, 0.5, 0.1268], ["N", 0.5, 0.8333, 0.1268], ["N", 0.5, 0.3333, 0.1268], ["N", 0.6667, 0.6667, 0.1268], ["N", 0.8333, 1.0, 0.1268], ["N", 0.6667, 0.1667, 0.1268], ["N", 0.8333, 0.5, 0.1268], ["N", 0.0, 0.8333, 0.1268], ["N", 1.0, 0.3333, 0.1268], ["Ga", 0.1667, 0.6667, 0.1694], ["Ga", 0.3333, 1.0, 0.1694], ["Ga", 0.1667, 0.1667, 0.1694], ["Ga", 0.3333, 0.5, 0.1694], ["Ga", 0.5, 0.8333, 0.1694], ["Ga", 0.5, 0.3333, 0.1694], ["Ga", 0.6667, 0.6667, 0.1694], ["Ga", 0.8333, 1.0, 0.1694], ["Ga", 0.6667, 0.1667, 0.1694], ["Ga", 0.8333, 0.5, 0.1694], ["Ga", 0.0, 0.8333, 0.1694], ["Ga", 1.0, 0.3333, 0.1694], ["N", 0.0, 0.5, 0.1833], ["N", 0.1667, 0.8333, 0.1833], ["N", 0.0, 0.0, 0.1833], ["N", 0.1667, 0.3333, 0.1833], ["N", 0.3333, 0.6667, 0.1833], ["N", 0.3333, 0.1667, 0.1833], ["N", 0.5, 0.5, 0.1833], ["N", 0.6667, 0.8333, 0.1833], ["N", 0.5, 0.0, 0.1833], ["N", 0.6667, 0.3333, 0.1833], ["N", 0.8333, 0.6667, 0.1833], ["N", 0.8333, 0.1667, 0.1833], ["Ga", 0.0, 0.5, 0.2258], ["Ga", 0.1667, 0.8333, 0.2258], ["Ga", 0.0, 0.0, 0.2258], ["Ga", 0.1667, 0.3333, 0.2258], ["Ga", 0.3333, 0.6667, 0.2258], ["Ga", 0.3333, 0.1667, 0.2258], ["Ga", 0.5, 0.5, 0.2258], ["Ga", 0.6667, 0.8333, 0.2258], ["Ga", 0.5, 0.0, 0.2258], ["Ga", 0.6667, 0.3333, 0.2258], ["Ga", 0.8333, 0.6667, 0.2258], ["Ga", 0.8333, 0.1667, 0.2258], ["N", 0.1667, 0.6667, 0.2397], ["N", 0.3333, 1.0, 0.2397], ["N", 0.1667, 0.1667, 0.2397], ["N", 0.3333, 0.5, 0.2397], ["N", 0.5, 0.8333, 0.2397], ["N", 0.5, 0.3333, 0.2397], ["N", 0.6667, 0.6667, 0.2397], ["N", 0.8333, 1.0, 0.2397], ["N", 0.6667, 0.1667, 0.2397], ["N", 0.8333, 0.5, 0.2397], ["N", 0.0, 0.8333, 0.2397], ["N", 1.0, 0.3333, 0.2397], ["H", 0.3333, 1.0, 0.2619], ["H", 0.1667, 0.1667, 0.2619], ["H", 0.3333, 0.5, 0.2619], ["H", 0.5, 0.8333, 0.2619], ["H", 0.6667, 0.6667, 0.2619], ["H", 0.6667, 0.1667, 0.2619], ["H", 0.8333, 0.5, 0.2619], ["H", 0.0, 0.8333, 0.2619], ["H", 1.0, 0.3333, 0.2619], ["Si", 0.4107, 0.0995, 0.7792], ["Lu", 0.4658, 0.5144, 0.8634], ["O", 0.4258, 0.0149, 0.7525], ["N", 0.3442, 0.6596, 0.73], ["N", 0.4798, 0.9876, 0.6581], ["O", 0.9321, 0.8307, 0.7874], ["Si", 0.3529, 0.5204, 0.7172], ["O", 0.4597, 0.1128, 0.9248], ["N", 0.3856, 0.6512, 0.8589], ["O", 0.7296, 0.2538, 0.903], ["O", 0.3732, 0.2251, 0.7065], ["N", 0.0245, 0.3592, 0.9121], ["Lu", 0.2017, 0.5197, 0.8866], ["Lu", 0.2168, 0.0098, 0.9414], ["Lu", 0.2454, 0.1938, 0.8694], ["N", 0.3064, 0.385, 0.8942], ["O", 0.556, 0.1437, 0.8024], ["O", 0.1476, 0.3429, 0.9635], ["Lu", 0.943, 0.5201, 0.844], ["Lu", 0.2885, 0.9901, 0.6801], ["O", 0.3045, 0.342, 0.8312], ["Lu", 0.8992, 0.647, 0.7621], ["N", 0.4825, 0.9511, 0.8457], ["Lu", 0.0223, 0.7661, 0.8893], ["O", 0.0311, 0.1489, 0.8572], ["O", 0.8581, 0.5367, 0.8856], ["Lu", 0.6468, 0.6836, 0.73], ["Lu", 0.5617, 0.35, 0.7304], ["Lu", 0.8537, 0.5446, 0.6766], ["N", 0.6524, 0.8921, 0.7183], ["Lu", 0.0276, 0.3496, 0.6821], ["O", 0.1574, 0.949, 0.7171], ["Lu", 0.4269, 0.4508, 0.7909], ["Si", 0.0096, 0.3395, 0.9479], ["O", 0.79, 0.0333, 0.8975], ["O", 0.9031, 0.1563, 0.7982], ["O", 0.941, 0.8036, 0.8484], ["O", 0.15, 0.3311, 0.6489], ["O", 0.1398, 0.724, 0.8492], ["Lu", 0.2331, 0.233, 0.7411], ["O", 0.069, 0.4234, 0.8494], ["N", 0.7689, 0.3027, 0.8404], ["N", 0.8635, 0.185, 0.9584], ["N", 0.2015, 0.368, 0.7097], ["Lu", 0.4792, 0.8552, 0.7539], ["O", 0.9443, 0.4686, 0.7104], ["N", 0.772, 0.4087, 0.7587], ["O", 0.9729, 0.9903, 0.6884], ["N", 0.6554, 0.2844, 0.9603], ["O", 0.2031, 0.3688, 0.7769], ["Lu", 0.568, 0.8345, 0.8768], ["Lu", 0.6445, 0.3361, 0.8739], ["O", 0.7056, 0.85, 0.9579], ["Lu", 0.331, 0.3936, 0.9399], ["O", 0.4373, 0.4702, 0.7415], ["N", 0.4315, 0.261, 0.7726], ["Lu", 0.6785, 0.3776, 0.802], ["Lu", 0.7868, 0.9769, 0.6786], ["Si", 0.8229, 0.3428, 0.7315], ["O", 0.5819, 0.3968, 0.9176], ["O", 0.8875, 0.8369, 0.9104], ["Lu", 0.8923, 0.2415, 0.8777], ["Lu", 0.7042, 0.0597, 0.819], ["O", 0.2388, 0.7589, 0.6905], ["Lu", 0.8247, 0.4518, 0.9324], ["O", 0.4563, 0.4471, 0.6411], ["Lu", 0.6251, 0.6013, 0.6617], ["N", 0.301, 0.9991, 0.8072], ["Lu", 0.8901, 0.9409, 0.87], ["Lu", 0.3118, 0.3177, 0.6713], ["O", 0.1715, 0.8028, 0.9604], ["Lu", 0.3259, 0.7468, 0.8276], ["Lu", 0.685, 0.67, 0.9327], ["O", 0.1578, 0.6765, 0.9121], ["O", 0.8808, 0.7808, 0.7276], ["Si", 0.1836, 0.6954, 0.6589], ["N", 0.0177, 0.5001, 0.9598], ["O", 0.3628, 0.6725, 0.7884], ["O", 0.0244, 0.0547, 0.7434], ["O", 0.6192, 0.6788, 0.8898], ["N", 0.473, 0.5892, 0.691], ["N", 0.1833, 0.9883, 0.8948], ["N", 0.3638, 0.2295, 0.9584], ["Lu", 0.0869, 0.8254, 0.812], ["O", 0.3025, 0.6526, 0.9583], ["O", 0.0378, 0.5417, 0.653], ["Lu", 0.841, 0.0582, 0.7567], ["O", 0.6783, 0.2571, 0.7117], ["O", 0.6448, 0.8092, 0.6511], ["O", 0.6513, 0.9414, 0.7814], ["O", 0.8451, 0.695, 0.6493], ["O", 0.5933, 0.4954, 0.8285], ["O", 0.5097, 0.5452, 0.961], ["Lu", 0.3772, 0.9787, 0.8879], ["Lu", 0.0965, 0.2901, 0.8188], ["N", 0.8402, 0.1769, 0.658], ["N", 0.057, 0.0164, 0.9621], ["Si", 0.1655, 0.6587, 0.9473], ["O", 0.2893, 0.1354, 0.6489], ["O", 0.8899, 0.2419, 0.7341], ["N", 0.4388, 0.1702, 0.8588], ["O", 0.689, 0.5417, 0.7039], ["O", 0.7252, 0.8864, 0.8398], ["O", 0.6614, 0.6117, 0.7739], ["Si", 0.0081, 0.9372, 0.7185], ["Lu", 0.6523, 0.0917, 0.933], ["O", 0.4986, 0.908, 0.9108], ["Lu", 0.8929, 0.0051, 0.9386], ["Lu", 0.1845, 0.5545, 0.7619], ["Lu", 0.4546, 0.7809, 0.6839], ["O", 0.3076, 0.67, 0.6463], ["O", 0.1583, 0.8182, 0.6456], ["Si", 0.4406, 0.0696, 0.8313], ["Si", 0.5161, 0.2651, 0.9415], ["Lu", 0.7599, 0.7197, 0.8153], ["N", 0.6923, 0.3864, 0.6515], ["Lu", 0.6548, 0.1911, 0.6685], ["O", 0.8609, 0.5838, 0.81], ["O", 0.8201, 0.6183, 0.9572], ["O", 0.1003, 0.6802, 0.779]]}, "structure_after_r2scan": {"lattice_angstrom": [[9.567, 5.524, 0.0], [-9.567, 5.524, 0.0], [0.0, 0.0, 46.007]], "sites_fractional": [["Ga", 0.9991, 0.5025, 0.6089], ["Ga", 0.1657, 0.8365, 0.6058], ["Ga", 0.0008, 0.0038, 0.6036], ["Ga", 0.1621, 0.3358, 0.6095], ["Ga", 0.3317, 0.6664, 0.6064], ["Ga", 0.3308, 0.1635, 0.6101], ["Ga", 0.4884, 0.487, 0.6033], ["Ga", 0.6595, 0.8296, 0.6104], ["Ga", 0.4915, 0.9952, 0.6162], ["Ga", 0.6669, 0.3412, 0.6119], ["Ga", 0.8356, 0.6701, 0.6099], ["Ga", 0.8323, 0.1706, 0.6158], ["N", 0.1632, 0.6664, 0.5941], ["N", 0.3343, 0.0002, 0.5955], ["N", 0.1659, 0.1707, 0.5951], ["N", 0.3257, 0.4988, 0.5936], ["N", 0.4989, 0.836, 0.5962], ["N", 0.4971, 0.3234, 0.5936], ["N", 0.6627, 0.6634, 0.5962], ["N", 0.8301, 0.0006, 0.5981], ["N", 0.664, 0.1654, 0.5992], ["N", 0.8365, 0.5058, 0.5954], ["N", 0.998, 0.8366, 0.5945], ["N", 0.9935, 0.3332, 0.5967], ["Ga", 0.1656, 0.6657, 0.5524], ["Ga", 0.3361, 0.0014, 0.5537], ["Ga", 0.1687, 0.1688, 0.5527], ["Ga", 0.3313, 0.4998, 0.552], ["Ga", 0.5003, 0.8357, 0.554], ["Ga", 0.5005, 0.3303, 0.5525], ["Ga", 0.6672, 0.6673, 0.5535], ["Ga", 0.8312, 0.0012, 0.5539], ["Ga", 0.6656, 0.1659, 0.5561], ["Ga", 0.8333, 0.4999, 0.5535], ["Ga", 0.9994, 0.8325, 0.5522], ["Ga", 0.9979, 0.3326, 0.5542], ["N", 0.0, 0.5, 0.5395], ["N", 0.1667, 0.8333, 0.5395], ["N", 0.0, 0.0, 0.5395], ["N", 0.1667, 0.3333, 0.5395], ["N", 0.3333, 0.6667, 0.5395], ["N", 0.3333, 0.1667, 0.5395], ["N", 0.5, 0.5, 0.5395], ["N", 0.6667, 0.8333, 0.5395], ["N", 0.5, 0.0, 0.5395], ["N", 0.6667, 0.3333, 0.5395], ["N", 0.8333, 0.6667, 0.5395], ["N", 0.8333, 0.1667, 0.5395], ["Ga", 0.0, 0.5, 0.4969], ["Ga", 0.1667, 0.8333, 0.4969], ["Ga", 0.0, 0.0, 0.4969], ["Ga", 0.1667, 0.3333, 0.4969], ["Ga", 0.3333, 0.6667, 0.4969], ["Ga", 0.3333, 0.1667, 0.4969], ["Ga", 0.5, 0.5, 0.4969], ["Ga", 0.6667, 0.8333, 0.4969], ["Ga", 0.5, 0.0, 0.4969], ["Ga", 0.6667, 0.3333, 0.4969], ["Ga", 0.8333, 0.6667, 0.4969], ["Ga", 0.8333, 0.1667, 0.4969], ["N", 0.1667, 0.6667, 0.483], ["N", 0.3333, 1.0, 0.483], ["N", 0.1667, 0.1667, 0.483], ["N", 0.3333, 0.5, 0.483], ["N", 0.5, 0.8333, 0.483], ["N", 0.5, 0.3333, 0.483], ["N", 0.6667, 0.6667, 0.483], ["N", 0.8333, 1.0, 0.483], ["N", 0.6667, 0.1667, 0.483], ["N", 0.8333, 0.5, 0.483], ["N", 0.0, 0.8333, 0.483], ["N", 1.0, 0.3333, 0.483], ["Ga", 0.1667, 0.6667, 0.4405], ["Ga", 0.3333, 1.0, 0.4405], ["Ga", 0.1667, 0.1667, 0.4405], ["Ga", 0.3333, 0.5, 0.4405], ["Ga", 0.5, 0.8333, 0.4405], ["Ga", 0.5, 0.3333, 0.4405], ["Ga", 0.6667, 0.6667, 0.4405], ["Ga", 0.8333, 1.0, 0.4405], ["Ga", 0.6667, 0.1667, 0.4405], ["Ga", 0.8333, 0.5, 0.4405], ["Ga", 0.0, 0.8333, 0.4405], ["Ga", 1.0, 0.3333, 0.4405], ["N", 0.0, 0.5, 0.4266], ["N", 0.1667, 0.8333, 0.4266], ["N", 0.0, 0.0, 0.4266], ["N", 0.1667, 0.3333, 0.4266], ["N", 0.3333, 0.6667, 0.4266], ["N", 0.3333, 0.1667, 0.4266], ["N", 0.5, 0.5, 0.4266], ["N", 0.6667, 0.8333, 0.4266], ["N", 0.5, 0.0, 0.4266], ["N", 0.6667, 0.3333, 0.4266], ["N", 0.8333, 0.6667, 0.4266], ["N", 0.8333, 0.1667, 0.4266], ["Ga", 0.0, 0.5, 0.384], ["Ga", 0.1667, 0.8333, 0.384], ["Ga", 0.0, 0.0, 0.384], ["Ga", 0.1667, 0.3333, 0.384], ["Ga", 0.3333, 0.6667, 0.384], ["Ga", 0.3333, 0.1667, 0.384], ["Ga", 0.5, 0.5, 0.384], ["Ga", 0.6667, 0.8333, 0.384], ["Ga", 0.5, 0.0, 0.384], ["Ga", 0.6667, 0.3333, 0.384], ["Ga", 0.8333, 0.6667, 0.384], ["Ga", 0.8333, 0.1667, 0.384], ["N", 0.1667, 0.6667, 0.3701], ["N", 0.3333, 1.0, 0.3701], ["N", 0.1667, 0.1667, 0.3701], ["N", 0.3333, 0.5, 0.3701], ["N", 0.5, 0.8333, 0.3701], ["N", 0.5, 0.3333, 0.3701], ["N", 0.6667, 0.6667, 0.3701], ["N", 0.8333, 1.0, 0.3701], ["N", 0.6667, 0.1667, 0.3701], ["N", 0.8333, 0.5, 0.3701], ["N", 0.0, 0.8333, 0.3701], ["N", 1.0, 0.3333, 0.3701], ["H", 0.3333, 1.0, 0.348], ["H", 0.1667, 0.1667, 0.348], ["H", 0.3333, 0.5, 0.348], ["H", 0.5, 0.8333, 0.348], ["H", 0.6667, 0.6667, 0.348], ["H", 0.6667, 0.1667, 0.348], ["H", 0.8333, 0.5, 0.348], ["H", 0.0, 0.8333, 0.348], ["H", 1.0, 0.3333, 0.348], ["Ga", 0.0009, 0.499, 0.0016], ["Ga", 0.1642, 0.828, 0.0018], ["Ga", 0.0094, 0.0016, 0.0001], ["Ga", 0.1637, 0.3321, 0.0033], ["Ga", 0.3323, 0.6625, 0.9985], ["Ga", 0.3386, 0.1834, 0.9991], ["Ga", 0.5066, 0.5068, 0.0002], ["Ga", 0.6765, 0.8348, 0.9983], ["Ga", 0.5012, 0.0008, 0.0075], ["Ga", 0.6679, 0.3281, 0.9995], ["Ga", 0.8349, 0.6589, 0.9971], ["Ga", 0.839, 0.1666, 0.9992], ["N", 0.1706, 0.6662, 0.0151], ["N", 0.3331, 0.0045, 0.0123], ["N", 0.1724, 0.1714, 0.0158], ["N", 0.3354, 0.501, 0.014], ["N", 0.5025, 0.8311, 0.0119], ["N", 0.5078, 0.3403, 0.0145], ["N", 0.6747, 0.6702, 0.0135], ["N", 0.8381, 0.0004, 0.0139], ["N", 0.6708, 0.1634, 0.0153], ["N", 0.8329, 0.4956, 0.0141], ["N", 0.998, 0.826, 0.0139], ["N", 0.999, 0.3331, 0.0158], ["Ga", 0.167, 0.666, 0.0568], ["Ga", 0.3313, 0.0012, 0.0567], ["Ga", 0.1671, 0.167, 0.0571], ["Ga", 0.3339, 0.5001, 0.0563], ["Ga", 0.5006, 0.8306, 0.0563], ["Ga", 0.5013, 0.3348, 0.0562], ["Ga", 0.6688, 0.6673, 0.0557], ["Ga", 0.8342, 0.0004, 0.0558], ["Ga", 0.6698, 0.1687, 0.0574], ["Ga", 0.8331, 0.5002, 0.0561], ["Ga", 0.998, 0.8315, 0.056], ["Ga", 0.9994, 0.3332, 0.0572], ["N", 0.0, 0.5, 0.0704], ["N", 0.1667, 0.8333, 0.0704], ["N", 0.0, 0.0, 0.0704], ["N", 0.1667, 0.3333, 0.0704], ["N", 0.3333, 0.6667, 0.0704], ["N", 0.3333, 0.1667, 0.0704], ["N", 0.5, 0.5, 0.0704], ["N", 0.6667, 0.8333, 0.0704], ["N", 0.5, 0.0, 0.0704], ["N", 0.6667, 0.3333, 0.0704], ["N", 0.8333, 0.6667, 0.0704], ["N", 0.8333, 0.1667, 0.0704], ["Ga", 0.0, 0.5, 0.1129], ["Ga", 0.1667, 0.8333, 0.1129], ["Ga", 0.0, 0.0, 0.1129], ["Ga", 0.1667, 0.3333, 0.1129], ["Ga", 0.3333, 0.6667, 0.1129], ["Ga", 0.3333, 0.1667, 0.1129], ["Ga", 0.5, 0.5, 0.1129], ["Ga", 0.6667, 0.8333, 0.1129], ["Ga", 0.5, 0.0, 0.1129], ["Ga", 0.6667, 0.3333, 0.1129], ["Ga", 0.8333, 0.6667, 0.1129], ["Ga", 0.8333, 0.1667, 0.1129], ["N", 0.1667, 0.6667, 0.1268], ["N", 0.3333, 1.0, 0.1268], ["N", 0.1667, 0.1667, 0.1268], ["N", 0.3333, 0.5, 0.1268], ["N", 0.5, 0.8333, 0.1268], ["N", 0.5, 0.3333, 0.1268], ["N", 0.6667, 0.6667, 0.1268], ["N", 0.8333, 1.0, 0.1268], ["N", 0.6667, 0.1667, 0.1268], ["N", 0.8333, 0.5, 0.1268], ["N", 0.0, 0.8333, 0.1268], ["N", 1.0, 0.3333, 0.1268], ["Ga", 0.1667, 0.6667, 0.1694], ["Ga", 0.3333, 1.0, 0.1694], ["Ga", 0.1667, 0.1667, 0.1694], ["Ga", 0.3333, 0.5, 0.1694], ["Ga", 0.5, 0.8333, 0.1694], ["Ga", 0.5, 0.3333, 0.1694], ["Ga", 0.6667, 0.6667, 0.1694], ["Ga", 0.8333, 1.0, 0.1694], ["Ga", 0.6667, 0.1667, 0.1694], ["Ga", 0.8333, 0.5, 0.1694], ["Ga", 0.0, 0.8333, 0.1694], ["Ga", 1.0, 0.3333, 0.1694], ["N", 0.0, 0.5, 0.1833], ["N", 0.1667, 0.8333, 0.1833], ["N", 0.0, 0.0, 0.1833], ["N", 0.1667, 0.3333, 0.1833], ["N", 0.3333, 0.6667, 0.1833], ["N", 0.3333, 0.1667, 0.1833], ["N", 0.5, 0.5, 0.1833], ["N", 0.6667, 0.8333, 0.1833], ["N", 0.5, 0.0, 0.1833], ["N", 0.6667, 0.3333, 0.1833], ["N", 0.8333, 0.6667, 0.1833], ["N", 0.8333, 0.1667, 0.1833], ["Ga", 0.0, 0.5, 0.2258], ["Ga", 0.1667, 0.8333, 0.2258], ["Ga", 0.0, 0.0, 0.2258], ["Ga", 0.1667, 0.3333, 0.2258], ["Ga", 0.3333, 0.6667, 0.2258], ["Ga", 0.3333, 0.1667, 0.2258], ["Ga", 0.5, 0.5, 0.2258], ["Ga", 0.6667, 0.8333, 0.2258], ["Ga", 0.5, 0.0, 0.2258], ["Ga", 0.6667, 0.3333, 0.2258], ["Ga", 0.8333, 0.6667, 0.2258], ["Ga", 0.8333, 0.1667, 0.2258], ["N", 0.1667, 0.6667, 0.2397], ["N", 0.3333, 1.0, 0.2397], ["N", 0.1667, 0.1667, 0.2397], ["N", 0.3333, 0.5, 0.2397], ["N", 0.5, 0.8333, 0.2397], ["N", 0.5, 0.3333, 0.2397], ["N", 0.6667, 0.6667, 0.2397], ["N", 0.8333, 1.0, 0.2397], ["N", 0.6667, 0.1667, 0.2397], ["N", 0.8333, 0.5, 0.2397], ["N", 0.0, 0.8333, 0.2397], ["N", 1.0, 0.3333, 0.2397], ["H", 0.3333, 1.0, 0.2619], ["H", 0.1667, 0.1667, 0.2619], ["H", 0.3333, 0.5, 0.2619], ["H", 0.5, 0.8333, 0.2619], ["H", 0.6667, 0.6667, 0.2619], ["H", 0.6667, 0.1667, 0.2619], ["H", 0.8333, 0.5, 0.2619], ["H", 0.0, 0.8333, 0.2619], ["H", 1.0, 0.3333, 0.2619], ["Si", 0.4045, 0.0957, 0.7791], ["Lu", 0.4565, 0.5114, 0.863], ["O", 0.4206, 0.0117, 0.7523], ["N", 0.3386, 0.657, 0.7299], ["N", 0.4744, 0.9851, 0.6577], ["O", 0.9263, 0.8279, 0.7873], ["Si", 0.3461, 0.5173, 0.7172], ["O", 0.4549, 0.1117, 0.9244], ["N", 0.3765, 0.6486, 0.8587], ["O", 0.7224, 0.2502, 0.9022], ["O", 0.3627, 0.2138, 0.7066], ["N", 0.014, 0.3608, 0.9119], ["Lu", 0.1924, 0.5197, 0.8861], ["Lu", 0.2119, 0.0075, 0.9411], ["Lu", 0.2388, 0.1903, 0.8691], ["N", 0.2961, 0.3808, 0.8938], ["O", 0.5497, 0.1392, 0.8019], ["O", 0.1453, 0.3424, 0.9628], ["Lu", 0.9345, 0.5174, 0.8436], ["Lu", 0.284, 0.9895, 0.6804], ["O", 0.2976, 0.3362, 0.8307], ["Lu", 0.8928, 0.6422, 0.762], ["N", 0.4785, 0.9488, 0.8454], ["Lu", 0.0169, 0.764, 0.8888], ["O", 0.0243, 0.1464, 0.857], ["O", 0.8525, 0.535, 0.8859], ["Lu", 0.6393, 0.6786, 0.7302], ["Lu", 0.5531, 0.3443, 0.7305], ["Lu", 0.8471, 0.5385, 0.6769], ["N", 0.6462, 0.8882, 0.7181], ["Lu", 0.023, 0.3454, 0.6823], ["O", 0.1423, 0.9245, 0.7157], ["Lu", 0.4217, 0.4474, 0.7912], ["Si", 0.0055, 0.3383, 0.9477], ["O", 0.7825, 0.0309, 0.8973], ["O", 0.8975, 0.1511, 0.7977], ["O", 0.9321, 0.7989, 0.8482], ["O", 0.1479, 0.3306, 0.6487], ["O", 0.1335, 0.7231, 0.8502], ["Lu", 0.2277, 0.2336, 0.7419], ["O", 0.0619, 0.4211, 0.8488], ["N", 0.7618, 0.301, 0.8404], ["N", 0.8604, 0.1835, 0.9583], ["N", 0.1959, 0.3642, 0.7097], ["Lu", 0.475, 0.8521, 0.7541], ["O", 0.9356, 0.4581, 0.7098], ["N", 0.7685, 0.4038, 0.7585], ["O", 0.9692, 0.9868, 0.6881], ["N", 0.6515, 0.2788, 0.9603], ["O", 0.1976, 0.3687, 0.7771], ["Lu", 0.5611, 0.8317, 0.8766], ["Lu", 0.6357, 0.3329, 0.8734], ["O", 0.7027, 0.8457, 0.9582], ["Lu", 0.3294, 0.3926, 0.9393], ["O", 0.4302, 0.4661, 0.7412], ["N", 0.4244, 0.2572, 0.7726], ["Lu", 0.6714, 0.3736, 0.8016], ["Lu", 0.7818, 0.9727, 0.6791], ["Si", 0.8151, 0.3339, 0.7314], ["O", 0.5777, 0.3962, 0.9182], ["O", 0.8783, 0.8315, 0.91], ["Lu", 0.8854, 0.2397, 0.8771], ["Lu", 0.6974, 0.0552, 0.8183], ["O", 0.2354, 0.7562, 0.6902], ["Lu", 0.8236, 0.4475, 0.9314], ["O", 0.454, 0.4419, 0.641], ["Lu", 0.6199, 0.5984, 0.6621], ["N", 0.2951, 0.9947, 0.8071], ["Lu", 0.8841, 0.9391, 0.8697], ["Lu", 0.3079, 0.3159, 0.6717], ["O", 0.1688, 0.8019, 0.9611], ["Lu", 0.3181, 0.745, 0.8273], ["Lu", 0.6811, 0.6639, 0.932], ["O", 0.1519, 0.6757, 0.9126], ["O", 0.8702, 0.7785, 0.7277], ["Si", 0.1809, 0.6944, 0.6587], ["N", 0.0163, 0.4994, 0.9601], ["O", 0.362, 0.672, 0.7885], ["O", 0.0239, 0.05, 0.7428], ["O", 0.6074, 0.6728, 0.8902], ["N", 0.4661, 0.5845, 0.6907], ["N", 0.1757, 0.9868, 0.8948], ["N", 0.3611, 0.2282, 0.9586], ["Lu", 0.0806, 0.823, 0.8122], ["O", 0.3007, 0.6547, 0.9585], ["O", 0.0353, 0.5402, 0.6526], ["Lu", 0.8363, 0.0481, 0.7565], ["O", 0.669, 0.25, 0.712], ["O", 0.6429, 0.8068, 0.6508], ["O", 0.6471, 0.9331, 0.7814], ["O", 0.8424, 0.6906, 0.6493], ["O", 0.5863, 0.4943, 0.8282], ["O", 0.5069, 0.5455, 0.9612], ["Lu", 0.369, 0.9745, 0.8875], ["Lu", 0.0897, 0.2872, 0.8187], ["N", 0.8367, 0.1724, 0.6577], ["N", 0.0508, 0.0132, 0.9617], ["Si", 0.1619, 0.6579, 0.9477], ["O", 0.2817, 0.1316, 0.6485], ["O", 0.8785, 0.2289, 0.7331], ["N", 0.4314, 0.1659, 0.8585], ["O", 0.683, 0.5363, 0.704], ["O", 0.7187, 0.8846, 0.8399], ["O", 0.6561, 0.6045, 0.7735], ["Si", 0.0024, 0.9304, 0.7181], ["Lu", 0.6478, 0.0879, 0.9317], ["O", 0.4906, 0.9042, 0.9109], ["Lu", 0.8864, 0.0005, 0.9381], ["Lu", 0.1831, 0.5545, 0.7626], ["Lu", 0.4494, 0.7771, 0.6849], ["O", 0.3056, 0.6704, 0.6459], ["O", 0.1552, 0.8167, 0.6454], ["Si", 0.4349, 0.0659, 0.8311], ["Si", 0.5127, 0.2625, 0.9416], ["Lu", 0.752, 0.7169, 0.815], ["N", 0.6888, 0.3793, 0.6514], ["Lu", 0.6512, 0.1855, 0.6691], ["O", 0.852, 0.5803, 0.8096], ["O", 0.8171, 0.6136, 0.9574], ["O", 0.0937, 0.6747, 0.7802]]}, "definitions": "The barrier for holes is the channel's valence edge less the insulator's, and that for electrons is the insulator's conduction edge less the channel's. By our own rule, the glass's valence edge passes over one filled level for every 20 anions, which in oxides usually puts it 0.2 to 0.7 eV under the highest, and with nitrogen can put it further. Its conduction edge passes over up to as many empty levels that are spread over fewer than ten atoms.", "run_times": ["r²SCAN and HSE06 on the channel's crystal (4 atoms): 11 s on 16 vCPUs (Intel Xeon).", "melt, quench and vibrations of the glass with PET-MAD, 6 runs (105 atoms): 986 to 1,504 s each on 4 vCPUs (Intel Xeon).", "r²SCAN relaxation of the glass in the DFT code, 6 runs (105 atoms): 162 to 919 s each on 16 vCPUs (AMD EPYC, Intel Xeon).", "levels of the glass in the DFT code, once with HSE06 and twice with dielectric-dependent PBE0, 6 runs (105 atoms): 546 to 1,003 s each on 16 vCPUs (AMD EPYC, Intel Xeon).", "melt and quench of the insulator on the channel with PET-MAD, 10 runs (288 atoms): 744 to 1,482 s each on 16 vCPUs (AMD EPYC, Intel Xeon).", "r²SCAN relaxation of the stack in the DFT code, 10 runs (378 atoms): 532 to 1,334 s each on 16 vCPUs (AMD EPYC, Intel Xeon)."]}